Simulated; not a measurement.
{"material": "amorphous Ta₇₄Si₁₈Ge₈ oxide", "family": "optical oxide films and glasses", "design": {"base": "Ta", "second": "Ge", "second_percent": 8, "third": "Si", "third_percent": 18, "fourth": null, "fourth_percent": 0}, "nominal_atomic_percent": {"Ge": 2.37, "O": 70.33, "Si": 5.34, "Ta": 21.96}, "method": "The learned potential PET-MAD-S 1.6 cooled 6 melts of about 100 atoms (starting temperature 4100 to 4500 K) at 90 to 98 K/ps, with its pressure corrected to DFT's, to 45% of their starting temperature, and then to 300 K in a few ps. r²SCAN+rVV10 then relaxed each glass's atoms and volume at 0 K. Springs kept the hot anions from pairing. So fast a quench leaves more disorder than a real glass has, and the composition may really crystallise or unmix. VASP then calculated the cells in r²SCAN+rVV10 at one k-point, without spin. A learned potential proposes how the ions follow a strain or a field, and directions in which it slides are pinned. That can leave one cell's modulus a fifth too high. The moduli are Voigt's averages, an upper bound. Neighbours are counted within 1.32 times the cation's usual distance to its three nearest anions, and their means are over the cations. The mean bond length averages each kind of bond's median. The formation energy is from the elements' crystals and molecules, with no correction. The electrons' responses are plain r²SCAN's. The spectrum is of independent electrons on a finer mesh, with the empty bands raised by HSE06's shift. Tauc's line is fitted where α is 30,000 to 200,000 per cm, and no gap is given where it ends well below the cells' lowest transitions. The index is at 633 nm, from ε∞ in a finite field, with that spectrum's dispersion.", "check_against_measurements": {"summary": "Against measurements on dense films and bulk glasses of oxides and oxynitrides, this method's mean error, and its root-mean-square error in a change, were: density 1% low and 5% (45 cases); Young's modulus 18% low and 21% (29 cases); index 1% high and 3% (34 cases); dielectric constant κ 3% low and 37% (76 cases); Tauc gap 13% low and 23% (31 cases, and 1 with no value). Over amorphous materials of all sorts, they were 1% high and 2% for 50 bond lengths, and 1% high and 13% for 53 coordination numbers. No formation energy or thermal conductivity was compared.", "properties": {"density": {"bar": "met", "least_change_taken_as_resolved": "12%"}, "Young's modulus": {"bar": "missed, with an error in a change of 21% (23% among films), against a bar of 11% and 64% for predicting no change", "least_change_taken_as_resolved": "26%"}, "refractive index": {"bar": "missed, with an error in a change of 4.1% among films, against a bar of 3.5% and 19% for predicting no change", "least_change_taken_as_resolved": "7%"}, "dielectric constant κ": {"bar": "missed, with an error in a change of 37% (45% among films), against a bar of 15% and 90% for predicting no change", "least_change_taken_as_resolved": "57%"}, "Tauc gap": {"bar": "missed, with an error in a change of 23%, against a bar of 9% and 39% for predicting no change", "least_change_taken_as_resolved": "26%"}, "mean bond length": {"bar": "missed, with an error in a change of 2.7% among films, against a bar of 2% and 22% for predicting no change", "least_change_taken_as_resolved": "4%"}, "mean coordination number": {"bar": "missed, with an error in a change of 13% (15% among films), against a bar of 10% and 69% for predicting no change", "least_change_taken_as_resolved": "17%"}}}, "density_g_per_cm3": {"mean": 6.251, "standard_error": 0.105, "cells": 6}, "youngs_modulus_gpa": {"mean": 85.049, "standard_error": 5.63, "cells": 6}, "refractive_index": {"mean": 1.948, "standard_error": 0.024, "cells": 4}, "static_dielectric_constant": {"mean": 13.3, "standard_error": 0.564, "cells": 4}, "tauc_gap_ev": {"mean": 4.815, "standard_error": 0.049, "cells": 4}, "mean_coordination": {"mean": 5.18, "standard_error": 0.067, "cells": 6}, "mean_bond_length_angstrom": {"mean": 1.89, "standard_error": 0.006, "cells": 6}, "formation_energy_ev_per_atom": {"mean": -2.905, "standard_error": 0.01, "cells": 6}, "neighbours": {"Ge": {"O": {"number": 4.143, "median_distance_angstrom": 1.757}}, "O": {"Ge": {"number": 0.137, "median_distance_angstrom": 1.757}, "Si": {"number": 0.306, "median_distance_angstrom": 1.622}, "Ta": {"number": 1.742, "median_distance_angstrom": 1.948}}, "Si": {"O": {"number": 4.031, "median_distance_angstrom": 1.622}}, "Ta": {"O": {"number": 5.568, "median_distance_angstrom": 1.948}}}, "spectrum": {"note": "Near and below the gap it includes the defect states that so fast a quench leaves.", "photon_energy_ev": [3.8, 4.3, 4.8, 5.3, 5.8, 6.3, 6.8, 7.3, 7.8], "epsilon_2": [0.0, 0.0, 0.041, 0.566, 2.126, 3.686, 4.51, 4.575, 4.18]}, "notes_on_the_results": {"remarks": ["HSE06's highest filled and lowest empty levels at Γ, which may be a defect's, lie 4.59, 4.65, 4.57, 4.96 eV apart in the cells. It puts the six levels on each side of the gap 1.08 eV further apart, on average, than r²SCAN does.", "Tauc's line is fitted to the cells' mean r²SCAN spectrum of independent electrons, raised by that much, where α is 30,000 to 200,000 cm⁻¹. α first reaches 10,000 cm⁻¹ at 4.95 eV and 100,000 cm⁻¹ at 5.45 eV.", "The cells' own indices are 1.897, 2.012, 1.938, 1.943, and those cells' mean density is 6.253 g/cm³."]}, "run_times": ["melt and quench on the learned potential PET-MAD-S 1.6, 6 runs (98 to 101 atoms): 3,898 to 4,837 s each on 4 vCPUs (Intel Xeon).", "r²SCAN+rVV10 relaxation in VASP, 6 runs (98 to 101 atoms): 485 to 3,050 s each on 16 vCPUs (AMD EPYC, Intel Xeon).", "r²SCAN response to a field in VASP, 4 runs (98 to 101 atoms): 1,373 to 2,951 s each on 16 vCPUs (AMD EPYC, Intel Xeon).", "r²SCAN+rVV10 force constants in VASP, 4 runs (98 to 101 atoms): 899 to 1,540 s each on 16 vCPUs (AMD EPYC, Intel Xeon).", "r²SCAN+rVV10 elastic constants in VASP, 6 runs (98 to 101 atoms): 1,493 to 2,373 s each on 16 vCPUs (AMD EPYC, Intel Xeon).", "HSE06 levels in VASP, 4 runs (98 to 101 atoms): 208 to 309 s each on 16 vCPUs (AMD EPYC, Intel Xeon).", "r²SCAN optical spectrum in VASP, 4 runs (98 to 101 atoms): 509 to 730 s each on 16 vCPUs (AMD EPYC, Intel Xeon)."]}